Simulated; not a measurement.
{"formula": "RbPrNb2O7", "space_group": "Imma", "property": "elastic stiffness", "method": {"name": "r²SCAN, from the stresses under small strains with the atoms relaxed, at 0 K", "program": "our DFT code", "known_error": "In our tests of r²SCAN on semiconductors and insulators without moments, the bulk modulus was typically 6% from the measured one (167 crystals), and the shear modulus 4%, mostly too high (57)."}, "notes": ["The remaining notes are on the crystal's structure and ground state.", "Pr is calculated as trivalent, with its 4f electrons held in the core, so their moment and levels are left out. Its PAW file is pslibrary's, regenerated with an added f projector that was set by agreement with VASP.", "Pr's filled 4f level can really lie above the anions' bands, and narrow the gap greatly.", "The gap in r²SCAN is usually too narrow, unless a real 4f level lies inside it."], "caution": "Some of these results are doubtful; see the notes after them.", "structure": {"cell": {"a": 5.463, "b": 22.111, "c": 5.523}, "sites": [["Rb", "4a", 0, 0, 0], ["Pr", "4e", 0, 0.25, 0.0108], ["Nb", "8h", 0, 0.1475, 0.5045], ["O", "4e", 0, 0.25, 0.4362], ["O", "8g", 0.25, 0.1556, 0.25], ["O", "8g", 0.25, 0.6766, 0.25], ["O", "8h", 0, 0.0685, 0.5545]], "relaxed_in": "r²SCAN", "starting_structure": "a calculated one from the Materials Project"}, "values": {"bulk_modulus_GPa": null, "shear_modulus_GPa": null, "young_modulus_GPa": null, "poisson_ratio": null, "elastically_stable": null, "elastic_constants_GPa": null, "density_g_per_cm3": 5.22}, "ground_state": {"method": "r²SCAN", "program": "our DFT code", "energy_above_hull_meV_per_atom": 25, "magnetic_order_without_4f_moments": "none"}, "notes_on_the_results": {"notes": ["A strain of about 1% moves atoms by up to 0.43 Å, and that cell ends about 5 meV per atom below the relaxed crystal. So the crystal is unstable, or only a small barrier keeps it from a lower structure, and there are no reliable elastic constants. Atoms of the site O2, counting that element's sites in the structure's order, move furthest, one of them roughly along [101], under the strain ε₃ = −1%, ε₆ = +1.5% (x along a and y in the plane of a and b).", "A linear fit to the stresses all the same gives, in GPa, C₁₁ = 194, C₁₂ = 45.9, C₁₃ = 58.9, C₂₂ = 91.4, C₂₃ = 48.3, C₃₃ = 177, C₄₄ = 27.4, C₅₅ = 83.5, C₆₆ = 2.4 (atoms relaxed under strains of about 1%, x along a and y in the plane of a and b). Hill's mean of those gives a bulk modulus of 80.2 GPa and a shear modulus of 26.5 GPa. These numbers may be far off, and don't count as results.", "That fit includes the lower structure's stress, so its numbers aren't this crystal's."]}, "run_times": {"this_property": ["Our DFT code, r²SCAN relaxation in a fixed cell for the elastic constants, 6 runs (22 atoms, 64 k-points): from 20 s (5 steps) to 33 s (9 steps) on 16 vCPUs (AMD EPYC), summing to 2.8 min."]}}